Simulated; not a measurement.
{"formula": "Sr5Sn2P6", "space_group": "Pbam", "property": "surface energy and band edges", "of": {"face": "(0 1 0)", "termination": "Sr, with P at 0.93 Å beneath it as cut"}, "method": {"name": "r²SCAN+rVV10 on a slab, with HSE06 for the band edges that are marked so", "program": "dft", "known_error": "In our tests on ten faces, ionisation energies were on average 0.4 eV off in HSE06 and 0.8 in r²SCAN, and up to 1.1 and 1.7 too low (MgO), and seven faces' affinities 0.3 and 0.4 eV off on average, and up to 0.9 and 1.2; the surface energy is untested."}, "notes": ["The band edges are the crystal's own, and leave out the face's states in the gap.", "The cut isn't flat, but goes round some atoms.", "The cut breaks 15.9 Sr–P (3.14 to 3.29 Å) bonds per nm², for the two new faces together.", "The slab is bare and stoichiometric. A learned potential (PET-OMat) chose its cut and starting positions, from which r²SCAN+rVV10 relaxed it, with its middle held. A reconstruction may have been missed.", "The values leave out spin–orbit coupling."], "caution": "The crystal's structure or ground state is in some doubt; see the notes after the results.", "values": {"surface_energy_J_per_m2": 0.85, "ionisation_energy_eV": 2.33, "electron_affinity_eV": 1.68, "ionisation_energy_hse06_eV": 2.48, "electron_affinity_hse06_eV": 1.46, "gap_at_face_eV": 0.54, "empty_surface_states_below_conduction_bottom_eV": 0.11, "tensile_surface_stress_averaged_over_directions_N_per_m": 0.1, "outer_atoms_move_out_from_slab_middle_A": {"Sr": -0.04}}, "structure": {"cell": {"a": 12.171, "b": 13.851, "c": 4.128}, "sites": [["Sr", "2a", 0, 0, 0], ["Sr", "4g", 0.119, 0.2399, 0], ["Sr", "4g", 0.1266, 0.5698, 0], ["Sn", "4h", 0.2158, 0.8963, 0.5], ["P", "4g", 0.1349, 0.8069, 0], ["P", "4h", 0.0789, 0.3953, 0.5], ["P", "4h", 0.1711, 0.0748, 0.5]], "relaxed_in": "r²SCAN+rVV10", "starting_structure": "a calculated one from the Materials Project", "slab": {"atoms": 52, "thickness_A": 27.7, "surface_cell": {"a": 4.13, "b": 12.17, "gamma": 90.0}}}, "ground_state": {"method": "r²SCAN+rVV10", "program": "dft", "energy_above_hull_meV_per_atom": 0, "magnetic_order": "none"}, "notes_on_the_results": {"notes": ["The remaining notes are on the crystal's structure and ground state.", "At its size, the gap in r²SCAN+rVV10 is typically 20 to 40% too narrow, by our tests, and can be under half the real one."]}, "run_times": {"this_property": ["The learned potential PET-OMat, first guess at the structure, which DFT may not use (26 atoms): 8 s on 4 vCPUs (AMD EPYC).", "The learned potential PET-OMat, screening and relaxations of candidate slabs, 3 runs (at most 128 atoms): from 92 s (1 face) to 7.8 min (14 faces) on 16 vCPUs (AMD EPYC), summing to 12 min.", "r²SCAN+rVV10 relaxation in a fixed cell, 7 runs (cell with vacuum): from 27 s (26 atoms, 12 k-points, 5 steps) to 2.5 min (78 atoms, 18 k-points, 5 steps) on 16 vCPUs (AMD EPYC), summing to 9.1 min.", "r²SCAN+rVV10 single point, 11 runs: from 10 s (26 atoms, 63 k-points) to 1.7 min (78 atoms, 42 k-points, cell with vacuum) on 16 vCPUs (AMD EPYC), summing to 8.4 min.", "r²SCAN+rVV10 single point (26 atoms, 8 k-points, cell with vacuum): 33 s on 4 vCPUs (AMD EPYC).", "r²SCAN+rVV10 single point with band energies, 4 runs: from 14 s (26 atoms, 32 k-points, bands at 1 k-point) to 3.6 min (78 atoms, 42 k-points, bands at 15 k-points, cell with vacuum) on 16 vCPUs (AMD EPYC), summing to 8.4 min.", "r²SCAN+rVV10 single point with band energies (26 atoms, 24 k-points, bands at 1 k-point): 20 s on 4 vCPUs (AMD EPYC).", "HSE06 single point with band energies (26 atoms, 12 k-points, bands at 3 k-points): 29 s on 32 vCPUs (AMD EPYC).", "HSE06 single point, 3 runs (cell with vacuum): from 58 s (26 atoms, 8 k-points) to 3.8 min (52 atoms, 10 k-points) on 16 vCPUs (AMD EPYC), summing to 6.9 min.", "Together these used 12 vCPU-hours.", "These runs were for 3 cuts of its faces together."]}}